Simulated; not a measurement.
{"title": "Selective deposition: a molecule's loss from a full layer of BuPO₃H₂ [butylphosphonic acid] on methylated amorphous SiO₂ (a model of SiOCH), with 2.8 Si–CH₃ and 1.4 OH per nm², by H₂ [hydrogen]", "notation": "A star marks what is bound to the surface. Where an atom or a bond is called the face's, it may be the layer's.", "scope": "Only a few sorts of loss were searched, and “the by-product” is whatever leaves the layer. No other isomer of what leaves was searched.", "series": [{"series": "Selective deposition: a molecule's loss from a layer of BuPO₃H₂ [butylphosphonic acid] on each surface, by H₂ [hydrogen]", "what_changes": "the surface"}, {"series": "Selective deposition: a molecule's loss from a layer of each inhibitor on methylated amorphous SiO₂ (a model of SiOCH), with 2.8 Si–CH₃ and 1.4 OH per nm², by H₂ [hydrogen]", "what_changes": "the inhibitor"}, {"series": "Selective deposition: a molecule's loss from a layer of BuPO₃H₂ [butylphosphonic acid] on methylated amorphous SiO₂ (a model of SiOCH), with 2.8 Si–CH₃ and 1.4 OH per nm², by each co-reactant", "what_changes": "the co-reactant"}], "method": {"slab": "The slab was cut from a glass that the learned potential PET-MAD-S 1.6 quenched from the melt, and that r²SCAN+rVV10 relaxed to zero stress. Its lower part is held, and the cut bonds there are capped with H or OH. That potential chose which silanols to condense, and CH₃ then took the place of four of the six OH that were left. One OH lies in the open, and the other is sheltered, on a Si that also bears a CH₃. r²SCAN+rVV10 relaxed that, and found none of a learned potential's annealed forms lower. It carries a layer of PC₄H₁₀O₃ from BuPO₃H₂, held by O–Si bonds, in place of some of the face's OH (BuPO₃H₂ + OH* → PC₄H₁₀O₃* + H₂O), with 1 in the cell, or 0.7 per nm². Learned potentials proposed that packing, and it's full by our own criterion. For each sort of loss up to three molecules were tried, from the half that the potential finds better held (or the nearest pairs, for a disulfide), and the easiest is given. A weaker one may go sooner, and the last ones later. For this record DFT relaxed all but the 34 held atoms of the slab's 125 (Si₂₉PC₈H₂₉O₅₈), in a periodic cell of 12.05 by 12.04 Å at 91° (1.45 nm²) that is 27.5 Å high.", "dft": "Plane-wave PAW DFT, with a cutoff of 540 eV (around which the plane waves fade out), the Γ point alone, Gaussian smearing of 0.01 eV and a dipole correction. Each gas is one molecule in a box, at the same cutoff. Structures were converged on r²SCAN+rVV10's own forces, to 0.03 eV/Å unless a doubt says otherwise, by our optimiser, in which a learned potential only chooses the next point. Each energy is then a single point with a search for lower electronic states, magnetic ones included. The values in HSE06-D3(BJ), optB88-vdW, rev-vdW-DF2 and ωB97M-V are such single points on r²SCAN+rVV10's structures, and not those methods' own minima or saddles.", "search_for_poses": "The bound state is the lowest unreacted one that the searches for reactions met, so only places near the reacting sites were tried.", "search_for_reactions": "The sorts of reaction were chosen by rule, from the molecule's groups and the face's sites. Each was searched with the potential PET-MAD (PET-MAD-S 1.6, learned from r²SCAN without spin), with D3(BJ) added, from many docked starts at a few sites of each kind, by climbing from half-made bonds and by driving them. DFT followed the likeliest paths of the likeliest sorts, going by their tops and by how firmly their products are held. A product is its own path's, and a lower one may lie at another site. A saddle has a negative curvature in DFT, and was followed down on both sides. No barrier was searched for between the gas, the bound state and a path's own start. A lower path, or another reaction altogether, may exist.", "warnings": "The optimiser's points go through the program's interface for dynamics, which can warn of a trajectory's energy whenever the search jumps to an unrelated structure. A real change of electronic state at a given structure shows against its single point, and is then listed as a doubt.", "states": "All of these are r²SCAN+rVV10's, unless a key names another method. An atom's number is its place in the cell, and a bonded neighbour is any atom within about 1.3 times the sum of the covalent radii, which at a saddle can be a mere contact. Energies count from the surface before the step, with any arriving gas far away. An imaginary wavenumber is from DFT's curvature along a direction that the optimiser's model gave, so its size is a lower limit. A slab's gap and edges are those of the whole thin slab at its k-points, surface states and underside included, so they aren't the material's own. Where a molecule has no bound empty level, its LUMO is a state of its box. The dipole is the whole cell's, and is positive where its positive end is on top. Lists of vibrations hold the other atoms still, and so can give a smaller imaginary one. Positions are those of the molecule and the atoms that hold it, with the vacuum along +z."}, "known_errors": ["This method's transition states missed our check against measurements: r²SCAN+rVV10 put 18 of 19, mostly of small molecules on silicon and metals, lower against the gas than experiments do, and was off by 0.38 eV on average (76% of their mean size, or 3.7 decades in a rate at 250 °C), and rev-vdW-DF2 by 0.30 eV (59%). A second check judged r²SCAN+rVV10's mean errors by pass marks that we fixed beforehand. Its measurements are mostly of small molecules, and its desorptions mostly of weakly bound ones, near 200 K. The 55 free-energy barriers to desorption from metals were 22% off, mostly too high, which passes, but is no better than guessing one value for all (rev-vdW-DF2 was 30% off, mostly too low, and misses). Without Au and Ag r²SCAN+rVV10's error is 32%, which would miss. The 31 on bare oxides and graphite were 18% off, which passes (rev-vdW-DF2 was 29% off, and misses). The 20 prefactors of desorption were 1.5 decades off, mostly too high, which only just passes, but is no better than guessing one value for all. The 16 free-energy barriers to a first reaction on metals were 26% off, mostly too low, which misses (rev-vdW-DF2 was 26% off, mostly too low, and misses). The 14 free-energy barriers to a layer's decomposition on metals were 51% off, mostly too high, which misses, and is no better than guessing one value for all (rev-vdW-DF2 was 50% off, and misses). The worst was four times too high, in a perfect layer that left its fragments no free site, and 3 more layers gave no value. The 10 chances that a precursor reacts at a collision were 4.2 decades off, too high in 8, which misses, and is no better than guessing one value for all (rev-vdW-DF2 was 4.0 decades off, too high in 8, and misses). About half of those references are our estimates from the dose that saturates a face, whereas the calculation is for its best site. The 12 chances that H₂ or CH₄ reacts at a collision with a metal were 1.6 decades off, too high in 12, which passes (rev-vdW-DF2 was 1.0 decades off, too high in 10, and passes). The 43 full layers' densities were 27% off, which misses. On metals the outcome was right for 42 of 43 molecules that react on heating, and 18 of 27 that leave whole, which misses. Another 5 of its slowest cases hadn't ended. No rate was checked for a precursor of Mo, Ru or Hf, on a native oxide, or for any precursor on a layer.", "Outside the rates, energies are electronic ones, extrapolated to no smearing, with no zero-point, thermal or entropy terms and no spin–orbit coupling. They hold for this slab and coverage, and the slab's size wasn't varied for this case.", "The layer is one small, perfect patch, and its neighbours' rearranging adds noise to every energy. A molecule beside a gap, a step or an earlier loss may go much sooner. One that has made further bonds to the face or to its neighbours, which this layer leaves out, may go much later.", "These are calculated steps on ideal slabs, and no forecast of whether or where a film grows, even where the methods agree. A rule that we built on such steps called 22 of 50 published cases of selective deposition rightly (44%), where always saying “no selectivity” gets 25.", "The SiOCH slab may not be in its lowest form. "], "doubts": ["This is one patch of 1.5 nm² of one glass, whose sites differ from each other and from other patches'. It has strained small rings, and hollows about 5 Å deep. Its methyls are all on top, where a real low-k film also has them inside, and often pores."], "binding": {"value": {"quantity": "adsorption energy, which is negative where it binds. With its sign turned it's the barrier to desorption, if none lies in the way of adsorption", "eV": {"r²SCAN+rVV10": -0.09, "HSE06-D3(BJ)": -0.11, "optB88-vdW": -0.14, "rev-vdW-DF2": -0.09, "ωB97M-V": -0.11}, "agreement": "The slab's 5 methods with dispersion agree on the sign, and span 0.05 eV, about a value near zero."}, "held_by": "no bond or hydrogen bond, going by distances", "shortest_distances_Å": {"its H to the face's O": 2.46}, "states": {"the surface alone": {"bonded_neighbours_Å": {"O38": "Si34 1.63, Si45 1.64", "O63": "Si48 1.62, Si74 1.66"}, "bader_charges_e": {"O38": -1.68, "O63": -1.68}, "gap_eV": {"r²SCAN+rVV10": 5.96, "HSE06-D3(BJ)": 6.92}, "band_edges_from_the_vacuum_eV": {"r²SCAN+rVV10": {"highest_filled": -7.03, "lowest_empty": -1.07}, "HSE06-D3(BJ)": {"highest_filled": -7.78, "lowest_empty": -0.86}}, "dipole_e_Å": 0.14}, "the free molecule": {"bonded_neighbours_Å": {"H126": "H127 0.74", "H127": "H126 0.74"}, "bader_charges_e": {"H126": 0.0, "H127": 0.0}, "homo_lumo_gap_eV": {"r²SCAN+rVV10": 10.91, "HSE06-D3(BJ)": 11.49}}, "the bound molecule": {"bonded_neighbours_Å": {"O38": "Si34 1.63, Si45 1.64", "O63": "Si48 1.63, Si74 1.66", "H126": "H127 0.74", "H127": "H126 0.74"}, "bader_charges_e": {"O38": -1.68, "O63": -1.68, "H126": 0.01, "H127": -0.01, "sum over the atoms from the gas": 0.0}, "gap_eV": {"r²SCAN+rVV10": 6.0, "HSE06-D3(BJ)": 6.94}, "dipole_e_Å": 0.14}}, "vibrations": {"method": "r²SCAN+rVV10, harmonic, with imaginary wavenumbers written as negative", "moving_atoms": "H2", "zero_point_energy_less_the_reactants_eV": 0.07, "wavenumbers_per_cm": [4382, 315, 271, 249, 154, 132]}, "positions_Å": "Si34 14.89 7.03 10.59; O38 16.18 7.03 11.58; Si45 17.03 8.40 11.92; Si48 19.62 2.42 12.03; O63 19.10 2.77 13.53; Si74 19.39 1.87 14.90; H126 16.89 4.99 12.75; H127 17.19 4.42 13.11"}, "reactions": [{"sort": "the group's replacement by the co-reactant", "equation": "C₄H₁₀O₃P* + H₂ → BuPO₃H₂ + H*", "reacting_bonds": {"where_the_path's_search_began": "at a Si atom bonded to four O, for the first molecule that was tried", "bonds_to_form": ["H127–O114", "H126–Si71"], "bonds_to_break": ["H126–H127", "O113–Si71"]}, "outcome": "One saddle was found on the path.", "values": [{"quantity": "barrier, from the bound molecule to the highest saddle", "eV": {"r²SCAN+rVV10": 1.66, "HSE06-D3(BJ)": 1.68, "optB88-vdW": 1.8, "rev-vdW-DF2": 1.59, "ωB97M-V": 1.92}, "agreement": "The slab's 5 methods with dispersion span 0.33 eV, or 20% of r²SCAN+rVV10's value."}, {"quantity": "energy of the highest saddle, from the reactants apart", "eV": {"r²SCAN+rVV10": 1.57, "HSE06-D3(BJ)": 1.57, "optB88-vdW": 1.66, "rev-vdW-DF2": 1.5, "ωB97M-V": 1.81}, "agreement": "The slab's 5 methods with dispersion agree on the sign, and span 0.31 eV, or 20% of r²SCAN+rVV10's value."}, {"quantity": "reaction energy with all the products on the surface, from the reactants apart", "eV": {"r²SCAN+rVV10": 1.01, "HSE06-D3(BJ)": 0.91, "optB88-vdW": 1.02, "rev-vdW-DF2": 0.9, "ωB97M-V": 1.04}, "agreement": "The slab's 5 methods with dispersion agree on the sign, and span 0.14 eV, or 14% of r²SCAN+rVV10's value."}, {"quantity": "reaction energy with the by-product in the gas, from the reactants apart", "eV": {"r²SCAN+rVV10": 1.68, "HSE06-D3(BJ)": 1.64, "optB88-vdW": 1.78, "rev-vdW-DF2": 1.48, "ωB97M-V": 1.73}, "agreement": "The slab's 5 methods with dispersion agree on the sign, and span 0.30 eV, or 18% of r²SCAN+rVV10's value."}, {"quantity": "desorption energy of the by-product, which includes the surface's relaxation afterwards, with no barrier searched for", "eV": {"r²SCAN+rVV10": 0.67, "HSE06-D3(BJ)": 0.73, "optB88-vdW": 0.76, "rev-vdW-DF2": 0.58, "ωB97M-V": 0.69}, "agreement": "The slab's 5 methods with dispersion agree on the sign, and span 0.18 eV, or 27% of r²SCAN+rVV10's value."}], "states": [{"state": "the path's start", "is": "a minimum", "energy_eV": -0.09, "lengths_Å": {"H127–O114": 6.64, "H126–Si71": 7.15, "H126–H127": 0.74, "O113–Si71": 1.64}, "bonded_neighbours_Å": {"Si71": "O78 1.60, O65 1.61, O66 1.63, O113 1.64", "O113": "P112 1.59, Si71 1.64", "O114": "P112 1.47", "H126": "H127 0.74", "H127": "H126 0.74"}, "bader_charges_e": {"Si71": 3.36, "O113": -1.64, "O114": -1.54, "H126": 0.01, "H127": -0.01, "sum over the atoms from the gas": 0.0}, "gap_eV": {"r²SCAN+rVV10": 6.0, "HSE06-D3(BJ)": 6.94}, "dipole_e_Å": 0.14}, {"state": "the saddle", "is": "a saddle", "energy_eV": 1.57, "lengths_Å": {"H127–O114": 1.32, "H126–Si71": 1.75, "H126–H127": 0.92, "O113–Si71": 1.74}, "angles_deg": {"H126–H127–O114": 168, "H127–H126–Si71": 111, "O113–Si71–H126": 84}, "imaginary_wavenumber_per_cm": 665, "bonded_neighbours_Å": {"Si71": "O78 1.64, O66 1.66, O65 1.67, O113 1.74, H126 1.75", "O113": "P112 1.55, Si71 1.74", "O114": "P112 1.52", "H126": "H127 0.92, Si71 1.75", "H127": "H126 0.92"}, "bader_charges_e": {"Si71": 3.3, "O113": -1.62, "O114": -1.45, "H126": -0.48, "H127": 0.41}, "gap_eV": {"r²SCAN+rVV10": 5.94, "HSE06-D3(BJ)": 6.84}, "dipole_e_Å": 0.34}, {"state": "the path's end", "is": "a minimum", "energy_eV": 1.01, "lengths_Å": {"H127–O114": 0.97, "H126–Si71": 1.47, "H126–H127": 1.9, "O113–Si71": 2.63}, "bonded_neighbours_Å": {"Si71": "H126 1.47, O78 1.61, O65 1.64, O66 1.65", "O113": "P112 1.48", "O114": "H127 0.97, P112 1.61", "H126": "Si71 1.47", "H127": "O114 0.97"}, "bader_charges_e": {"Si71": 3.25, "O113": -1.54, "O114": -1.4, "H126": -0.71, "H127": 0.61}, "gap_eV": {"r²SCAN+rVV10": 5.94, "HSE06-D3(BJ)": 6.93}, "dipole_e_Å": 0.13}, {"state": "the surface after the step", "is": "a minimum", "lengths_Å": {"H126–Si71": 1.47}, "bonded_neighbours_Å": {"Si71": "H126 1.47, O78 1.62, O65 1.62, O66 1.65", "H126": "Si71 1.47"}, "bader_charges_e": {"Si71": 3.24, "H126": -0.7}, "gap_eV": {"r²SCAN+rVV10": 6.38, "HSE06-D3(BJ)": 7.42}, "band_edges_from_the_vacuum_eV": {"r²SCAN+rVV10": {"highest_filled": -7.72, "lowest_empty": -1.33}, "HSE06-D3(BJ)": {"highest_filled": -8.55, "lowest_empty": -1.13}}, "dipole_e_Å": -0.1}, {"state": "the leaving gas", "is": "a molecule of PC₄H₁₁O₃", "lengths_Å": {"H127–O114": 0.96}, "bonded_neighbours_Å": {"O113": "P112 1.47", "O114": "H127 0.96, P112 1.60", "H127": "O114 0.96"}, "bader_charges_e": {"O113": -1.54, "O114": -1.39, "H127": 0.61}, "homo_lumo_gap_eV": {"r²SCAN+rVV10": 6.68, "HSE06-D3(BJ)": 7.21}}], "vibrations_at_its_top": {"method": "r²SCAN+rVV10, harmonic, with imaginary wavenumbers written as negative", "moving_atoms": "C4H12O5PSi", "zero_point_energy_less_the_reactants_eV": 0.13, "wavenumbers_per_cm": [3332, 3099, 3086, 3077, 3058, 3036, 3024, 3016, 3012, 3003, 2204, 1540, 1501, 1494, 1485, 1475, 1433, 1401, 1391, 1347, 1328, 1314, 1249, 1225, 1221, 1173, 1131, 1110, 1070, 1066, 1054, 1038, 1010, 1003, 950, 905, 886, 824, 791, 754, 733, 714, 678, 651, 599, 579, 557, 511, 509, 445, 409, 386, 357, 341, 325, 295, 278, 262, 235, 212, 150, 127, 120, 96, 75, 55, 45, 8, -669]}, "positions_Å": {"the saddle": "O65 10.75 1.71 13.45; O66 10.63 -0.89 13.87; Si71 10.33 0.57 14.60; O78 8.78 1.11 14.73; C108 11.88 3.31 19.22; C109 12.06 1.89 18.70; C110 10.87 1.01 19.06; C111 11.05 -0.48 18.74; P112 11.27 -0.87 17.01; O113 10.22 -0.02 16.24; O114 12.64 -0.59 16.44; O115 10.90 -2.39 16.97; H116 10.97 3.76 18.82; H117 11.80 3.32 20.31; H118 12.72 3.95 18.94; H119 12.97 1.45 19.11; H120 12.19 1.91 17.61; H121 10.67 1.10 20.13; H122 9.97 1.38 18.55; H123 11.92 -0.89 19.26; H124 10.18 -1.05 19.07; H125 11.35 -2.95 16.29; H126 11.96 1.01 15.05; H127 12.35 0.36 15.58", "the surface after the step": "O65 10.76 1.82 13.42; O66 10.59 -0.81 13.88; Si71 10.32 0.70 14.50; O78 8.77 1.02 14.85; H126 11.13 0.84 15.71"}}], "rates": {"about": "Rates are by transition-state theory, from each named method's energies on r²SCAN+rVV10's structures, with a value for each temperature. The spread is the range of the methods' logarithms. rev-vdW-DF2 and optB88-vdW are close kin, so their agreement shows little. Gases are ideal, with their translation, rigid rotation, symmetry number and spin. Calculated vibrations are r²SCAN+rVV10's harmonic ones, of the whole molecule and of the surface's light atoms that it engages. A small imaginary one counts as real, and any under 50 cm⁻¹ is raised to that. Every site is taken to cover 0.2 nm², to match the calculated one, to ignore its neighbours and to trap each molecule that strikes it while it's empty. Desorption follows from that by detailed balance. “At once” marks a constant over kT/h, about 10¹³ s⁻¹, where this theory fails and no spread is given. A reaction's rate is how fast an unreacted site is converted for good, if that were its only reaction. A layer's group that leaves as a molecule counts as lost only once it's in the gas. The rate includes the wait for a molecule, so it can't exceed the collisions, and methods that all reach that limit may still differ on the barrier. Tunnelling, other conformers and a weakly bound molecule's free gliding are left out, so the spread isn't the whole error. These are single steps on an ideal face, and not rates of growth.", "celsius": [150, 250, 350, 450], "gas_pressure_Pa": 10, "log10_collisions_with_a_site_per_second": [5.3, 5.2, 5.2, 5.1], "the_whole_molecule": {"vibrations": "calculated", "entropy_of_adsorption_J_per_mol_K_at_250_C_and_1_bar": -82, "desorption": {"log10_rate_constant_per_second": {"r²SCAN+rVV10": ["at once", "at once", "at once", "at once"], "rev-vdW-DF2": ["at once", "at once", "at once", "at once"], "optB88-vdW": [12.7, 12.8, 12.9, 12.9], "HSE06-D3(BJ)": ["at once", "at once", "at once", 13.1], "ωB97M-V": ["at once", "at once", "at once", 13.1]}}, "log10_share_of_sites_taken_if_it_did_not_react": {"r²SCAN+rVV10": [-8.1, -8.1, -8.2, -8.2], "rev-vdW-DF2": [-8.0, -8.1, -8.1, -8.1], "optB88-vdW": [-7.5, -7.6, -7.7, -7.8], "HSE06-D3(BJ)": [-7.8, -7.9, -7.9, -8.0], "ωB97M-V": [-7.8, -7.9, -7.9, -8.0], "spread": [0.6, 0.5, 0.5, 0.4]}}, "reactions": [{"equation": "C₄H₁₀O₃P* + H₂ → BuPO₃H₂ + H*", "vibrations": "calculated", "over_its_transition_state_from_the_bound_molecule": {"log10_prefactor_per_second_at_250_C": 10.4, "arrhenius_activation_energy_eV_at_250_C": {"r²SCAN+rVV10": 1.63, "rev-vdW-DF2": 1.56, "optB88-vdW": 1.77, "HSE06-D3(BJ)": 1.65, "ωB97M-V": 1.89}, "log10_rate_constant_per_second": {"r²SCAN+rVV10": [-9.0, -5.3, -2.8, -1.0], "rev-vdW-DF2": [-8.2, -4.7, -2.3, -0.5], "optB88-vdW": [-10.7, -6.7, -3.9, -2.0], "HSE06-D3(BJ)": [-9.3, -5.5, -3.0, -1.1], "ωB97M-V": [-12.2, -7.8, -4.9, -2.8], "spread": [4.0, 3.1, 2.6, 2.3]}}, "log10_reverse_rate_constant_per_second": {"r²SCAN+rVV10": [6.1, 7.1, 7.8, 8.2], "rev-vdW-DF2": [5.6, 6.6, 7.4, 7.9], "optB88-vdW": [5.2, 6.3, 7.1, 7.7], "HSE06-D3(BJ)": [4.9, 6.2, 7.0, 7.6], "ωB97M-V": [3.6, 5.1, 6.1, 6.8], "spread": [2.5, 2.0, 1.7, 1.4]}, "desorption_of_its_by_product": {"log10_prefactor_per_second_at_250_C": 18.2, "arrhenius_activation_energy_eV_at_250_C": {"r²SCAN+rVV10": 0.57, "optB88-vdW": 0.66, "HSE06-D3(BJ)": 0.62, "ωB97M-V": 0.58}, "log10_rate_constant_per_second": {"r²SCAN+rVV10": [11.4, 12.7, "at once", "at once"], "rev-vdW-DF2": [12.4, "at once", "at once", "at once"], "optB88-vdW": [10.3, 11.8, 12.8, "at once"], "HSE06-D3(BJ)": [10.7, 12.2, "at once", "at once"], "ωB97M-V": [11.2, 12.5, "at once", "at once"], "spread": [2.1, null, null, null]}}, "log10_chance_that_a_colliding_molecule_reacts_before_it_leaves": {"r²SCAN+rVV10": [-22.4, -18.6, -16.1, -14.3], "rev-vdW-DF2": [-21.5, -18.0, -15.5, -13.8], "optB88-vdW": [-23.4, -19.5, -16.8, -14.9], "HSE06-D3(BJ)": [-22.3, -18.6, -16.1, -14.2], "ωB97M-V": [-25.2, -20.9, -18.0, -15.9], "spread": [3.7, 2.9, 2.5, 2.1]}, "log10_rate_per_site_per_second": {"r²SCAN+rVV10": [-17.1, -13.4, -10.9, -9.1], "rev-vdW-DF2": [-16.3, -12.8, -10.4, -8.6], "optB88-vdW": [-18.2, -14.3, -11.7, -9.8], "HSE06-D3(BJ)": [-17.0, -13.4, -10.9, -9.1], "ωB97M-V": [-19.9, -15.7, -12.9, -10.8], "spread": [3.6, 2.9, 2.5, 2.2]}}]}, "run_times": ["r²SCAN+rVV10 relaxation, with the learned potential PET-MAD choosing the steps, 5 runs (108 to 127 atoms): 52 to 88 s each on 16 vCPUs (AMD EPYC).", "r²SCAN+rVV10 single point, with a search for lower electronic states, 8 runs (108 to 127 atoms): 57 to 101 s each on 16 vCPUs (AMD EPYC).", "r²SCAN+rVV10 relaxation of a molecule in the DFT code, with the learned potential PET-MAD choosing the steps, 2 runs (2 to 19 atoms): 13 to 29 s each on 8 vCPUs (AMD EPYC).", "r²SCAN+rVV10 single point of a molecule in the DFT code, with a search for lower electronic states, 2 runs (2 to 19 atoms): 18 to 46 s each on 8 vCPUs (AMD EPYC).", "search for the step's paths with the learned potential PET-MAD and D3(BJ) (127 atoms): 3,163 s on 32 vCPUs (AMD EPYC).", "r²SCAN+rVV10 search for saddles and their ends in the DFT code, with the learned potential PET-MAD choosing the steps, 2 runs (127 atoms): 452 to 1,072 s each on 16 vCPUs (AMD EPYC, Intel Xeon).", "anneals by molecular dynamics, and relaxations with a learned potential, and not DFT (108 atoms): 39 s on one shared H100.", "rev-vdW-DF2 single point of a molecule in the DFT code, with a search for lower electronic states, 2 runs (2 to 19 atoms): 10 to 36 s each on 8 vCPUs (AMD EPYC).", "optB88-vdW single point of a molecule in the DFT code, with a search for lower electronic states, 2 runs (2 to 19 atoms): 10 to 40 s each on 8 vCPUs (AMD EPYC).", "HSE06-D3(BJ) single point of a molecule in the DFT code, with a search for lower electronic states (2 atoms): 9 s on 8 vCPUs (AMD EPYC).", "ωB97M-V single point of a molecule in the DFT code, with a search for lower electronic states (2 atoms): 25 s on 8 vCPUs (AMD EPYC).", "HSE06-D3(BJ) single point of a molecule in the DFT code, with a search for lower electronic states (19 atoms): 11 s on one H200.", "ωB97M-V single point of a molecule in the DFT code, with a search for lower electronic states (19 atoms): 22 s on one H200.", "rev-vdW-DF2 single point, with a search for lower electronic states (125 atoms): 61 s on 16 vCPUs (AMD EPYC).", "optB88-vdW single point, with a search for lower electronic states (125 atoms): 50 s on 16 vCPUs (AMD EPYC).", "HSE06-D3(BJ) single point, with a search for lower electronic states (125 atoms): 13 s on one H200.", "ωB97M-V single point, with a search for lower electronic states (125 atoms): 33 s on one H100.", "rev-vdW-DF2 single points on 4 structures in the DFT code, with a search for lower electronic states (127 atoms): 300 s on 16 vCPUs (Intel Xeon).", "optB88-vdW single points on 4 structures in the DFT code, with a search for lower electronic states (127 atoms): 202 s on 16 vCPUs (AMD EPYC).", "HSE06-D3(BJ) single points on 4 structures in the DFT code, with a search for lower electronic states (127 atoms): 55 s on one H200.", "ωB97M-V single points on 4 structures in the DFT code, with a search for lower electronic states (127 atoms): 107 s on one H200.", "r²SCAN+rVV10 force constants by finite differences in the DFT code, 12 runs (108 to 127 atoms): 140 to 1,452 s each on 16 vCPUs (AMD EPYC, Intel Xeon).", "r²SCAN+rVV10 force constants by finite differences in the DFT code, 2 runs (2 to 19 atoms): 25 to 1,604 s each on 8 vCPUs (AMD EPYC)."]}